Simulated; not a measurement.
{"formula": "YSc2Ag4Si4", "space_group": "Immm", "property": "electric field gradients and quadrupole couplings", "method": {"name": "r²SCAN", "program": "dft", "known_error": "In our tests on 74 crystals, 83 quadrupole couplings of various elements lay typically 10% from the measured ones, and within 25% four times in five, though small ones can be far off."}, "notes": ["The gradients are for atoms at rest. Vzz is the tensor's principal value of largest size. A coupling is the size of eQVzz/h, for the isotope's tabulated quadrupole moment Q (Stone, IAEA, INDC(NDS)-0833, 2021). A site's number counts its element's sites in the structure's order."], "caution": "Some of these results are doubtful; see the notes after them.", "structure": {"cell": {"a": 4.098, "b": 7.019, "c": 13.762}, "sites": [["Y", "2a", 0, 0, 0], ["Sc", "4j", 0.5, 0, 0.3777], ["Ag", "8l", 0, 0.3006, 0.3301], ["Si", "4h", 0, 0.1707, 0.5], ["Si", "4i", 0, 0, 0.2214]], "relaxed_in": "r²SCAN", "starting_structure": "a calculated one from the Open Quantum Materials Database"}, "values": {"sites": {"Y": {"Vzz_1e21_V_per_m2": -3.54, "asymmetry": 0.81}, "Sc": {"Vzz_1e21_V_per_m2": 1.74, "asymmetry": 0.06, "Vzz_axis": "along b", "isotope": "45Sc", "quadrupole_coupling_size_MHz": 9.26, "highest_NQR_line_MHz": 1.98}, "Ag": {"Vzz_1e21_V_per_m2": -3.0, "asymmetry": 0.18}, "Si1": {"Vzz_1e21_V_per_m2": 1.74, "asymmetry": 0.48}, "Si2": {"Vzz_1e21_V_per_m2": 2.95, "asymmetry": 0.83}}}, "ground_state": {"method": "r²SCAN", "program": "dft", "energy_above_hull_meV_per_atom": 33, "magnetic_order": "none"}, "notes_on_the_results": {"notes": ["At Y, Ag, Si1 and Si2, a coarser mesh of k-points may change the gradient by up to a quarter, or by 0.04 × 10²¹ V/m² where it is small.", "Where the asymmetry is near 1, Vzz's sign and axis say little."]}, "run_times": {"this_property": ["r²SCAN single point with electric field gradients (11 atoms, 1,024 k-points): 14 s on 16 vCPUs (AMD EPYC).", "r²SCAN single point with electric field gradients (11 atoms, 432 k-points): 21 s on 4 vCPUs (AMD EPYC).", "Together these used 5.1 vCPU-minutes."]}}